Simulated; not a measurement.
{"formula": "CaZnSi2O6", "space_group": "C2/c", "property": "point defect", "of": {"defect": "Zn vacancy"}, "method": {"name": "HSE06 supercell at one k-point, with the atoms held where r²SCAN left them after a search in PBEsol, and corrected for its size", "program": "VASP 6.6.1, with our DFT code for the band gap and the permittivities, and pydefect 0.10.1 for the correction", "known_error": "This sort of defect wasn't checked systematically, but donors' levels deeper than 0.1 eV were 0.3 eV from measured ones on average, and anion vacancies' 0.5 eV; it binds localised holes less deeply than our study in r²SCAN, by up to 2 eV in the widest gaps."}, "notes": ["Charges from +4 to −2 were calculated, in a supercell of 80 atoms whose images lie 9.8 Å apart. There, at one mean-value k-point, away from Γ, VASP relaxed 40 defect structures with PBEsol, and then, with r²SCAN, the best at each charge that the defect held. A relaxation stops, often at its first step in the second functional, once it is predicted to gain under 4 meV more in the first or 8 meV in the second, and that gain is counted. One that runs out of steps may have up to 50 meV left. The size correction (after Kumagai and Oba) uses a static permittivity of 8.1 to 10.8 by axis.", "At a charge of 0 or above, the vacancy's holes can bond the anions around it in many ways. So further starting structures brought those anions together, or moved one towards the empty site. The most promising new structures, if any, were also relaxed in r²SCAN, and count where it finds them clearly lower. A still lower one isn't ruled out.", "Only the nearest neighbours are listed, so longer bonds may be left out.", "The remaining notes are on the crystal's structure and ground state.", "The gap in r²SCAN is typically 20 to 30% too narrow, by our tests."], "caution": "Some of these results are doubtful; see the notes after them.", "values": {"host_band_gap_eV": 6.17, "stable_charges": [2, 0, -2], "further_charges_may_be_stable": true, "transition_levels": [{"charges": "+2/0", "above_valence_band_eV": 0.83, "below_conduction_band_eV": 5.34}, {"charges": "0/-2", "above_valence_band_eV": 1.47, "below_conduction_band_eV": 4.7}]}, "structure": {"cell": {"a": 9.815, "b": 8.95, "c": 5.256, "beta": 105.93}, "sites": [["Ca", "4e", 0, 0.2009, 0.25], ["Zn", "4e", 0, 0.5943, 0.25], ["Si", "8f", 0.2136, 0.0927, 0.7699], ["O", "8f", 0.1164, 0.4111, 0.1439], ["O", "8f", 0.1396, 0.2492, 0.6775], ["O", "8f", 0.1499, 0.0186, 0.005]], "relaxed_in": "r²SCAN", "starting_structure": "a measured one from the Crystallography Open Database"}, "ground_state": {"method": "r²SCAN", "program": "our DFT code", "energy_above_hull_meV_per_atom": 10, "magnetic_order": "none"}, "notes_on_the_results": {"notes": ["VASP then ran HSE06 on five of the defect's structures and on the perfect cell, with the atoms held. Those are the states that were stable in r²SCAN or might become so, and the hybrid hasn't tested any other charge. The valence-band top is the perfect cell's highest level, moved by r²SCAN's step from its k-point to the true top, and the gap of 6.2 eV is HSE06's by our DFT code.", "A hybrid can put a charge's structures and spins in another order than r²SCAN does, and tends to favour bonds between anions. So any other one that r²SCAN had relaxed was to be repeated too, if by r²SCAN's differences of energy it would come within 0.2 eV of being stable in HSE06, within 0.5 eV at a charge that HSE06 hadn't yet run, or within 0.8 eV where it has more such bonds than r²SCAN's choice. One such state at a charge of +3 was left out, since r²SCAN holds its carriers only loosely. It may be stable all the same. No other came so near.", "As the Fermi level rises through the gap, the defect's charge goes from +2 to 0, then −2. (+2/0) lies 0.83 eV above the valence-band top and 5.34 eV below the conduction-band bottom. (0/−2) lies 1.47 eV above the valence-band top and 4.70 eV below the conduction-band bottom. It takes more than one electron at once (negative U), and there the charge −1 lies 0.17 eV higher.", "At a charge of −2, its 6 nearest O (at first 2.07 to 2.16 Å away) move about 0.15 Å outwards. At a charge of 0, one O atom nearby moves 1.0 Å, and then has 1 O at 1.49 Å and 1 Si at 1.71 Å, while one other O atom moves 0.5 Å. At a charge of +2, one O atom nearby moves 1.9 Å, into the empty site, and then has 2 O at 1.43 to 1.52 Å.", "At a charge of +1, HSE06 leaves a force of 1.5 eV/Å, net of any in the perfect cell, on an atom of a localised state that misses being stable by 0.16 eV, so that state might gain up to some tenths of an eV by relaxing. With self-interaction taken out, the study in r²SCAN traps a hole 1.84 eV from the valence-band top, at a charge of −1. Methods can differ by half an eV or more on such a carrier, even on one structure.", "Where this defect's charge is +2 or +1, an atom has left its site, or a carrier lies some way off, so the defect has no clear centre. The size correction's point charge is then put at whichever of several places, among the defect's parts, makes the correction largest. One point charge describes so extended a defect only roughly, so those energies and their levels are less sure.", "The study in r²SCAN has these doubts, which the hybrid hasn't tested. With the Fermi level at the valence-band top, Si on Zn's site and a distant vacancy of Si together may cost less, so there this vacancy may turn into such a pair. With the Fermi level at the conduction-band bottom, Ca on Zn's site and a distant vacancy of Ca together may cost less, so there this vacancy may turn into such a pair.", "HSE06 often makes so wide a gap too narrow, by a few tenths of an eV or, in the widest, by over 2 eV, so levels may lie further from one edge or both than is given, and one just inside the true gap may be missed.", "Separate calculations, on this crystal or similar ones, suggest that, at a charge of +2, 0, −1 or −2, the vacancy may have a lower structure than this search found. So the values that this is estimated to change most aren't given, and others may be off by some tenths of an eV. The other values and notes are for the structures that were found, which may persist behind a barrier that wasn't calculated."]}, "run_times": {"this_property": ["Our DFT code, r²SCAN single point (20 atoms, 45 k-points): 12 s on 4 vCPUs (AMD EPYC).", "Our DFT code, HSE06 single point with band energies (20 atoms, 30 k-points, bands at 2 k-points): 49 s on 16 vCPUs (AMD EPYC).", "Our DFT code, r²SCAN single point with band energies (20 atoms, 90 k-points, bands at 4 k-points): 29 s on 4 vCPUs (AMD EPYC).", "Our DFT code, r²SCAN DFPT Γ-point phonons, permittivity and Born charges with their ground state (20 atoms, 45 k-points, further k-points of its own for the field's response): 28 s on 16 vCPUs (AMD EPYC).", "pydefect, finite-size charge corrections, 44 runs: 2 to 4 s each on 4 vCPUs (AMD EPYC), summing to 1.9 min.", "Its runs, timed or not, include those on the perfect crystal, and the semilocal search for the defect's structures."]}}